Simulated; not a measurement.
{"formula": "CoPt6Zn", "space_group": "P4/mmm", "property": "relaxed structure and formation energy", "method": {"name": "r²SCAN", "program": "our DFT code", "known_error": "On magnetic metals in our tests, it missed measured formation enthalpies by 0.08 eV per atom and volumes by 2% on average. Its competing phases and elements may have used any of our builds. Put on one zero, their energies agreed within 0.13 meV per atom in nine of ten, but about one magnetic run in fifty ended in another state."}, "notes": ["A learned potential took the relaxation's first steps, and DFT finished it. No distortion of lower symmetry was looked for, except any that an order of spins or orbitals brings, so the crystal may be unstable against one.", "The values with spin–orbit coupling rest on a further run, with no atom moved and the spins started along c. All the others leave it out. In our tests on six compounds, our DFT code and VASP differed by 0.01 eV per atom on average in the coupling's effect on the formation energy.", "The hull is built from a list of measured and predicted phases of these elements, in the same method. Most of those were relaxed by a learned potential and then loosely by DFT, which in a few left the potential's cell as it was.", "In our tests the cohesive energies of 22 transition metals missed by 0.4 eV per atom on average, and a compound carries its elements' errors in proportion.", "The states at the Fermi level are averaged over about 0.1 eV.", "A label such as Pt1 counts that element's sites, in the structure's order.", "The formation energy is relative to ferromagnetic fcc Co (lower in r²SCAN than its usual form), fcc Pt and hcp Zn.", "Our list of phases has no other structure of this formula, so none was compared.", "r²SCAN puts the magnetic metals Cr, Fe and Co too low in energy beside many of their compounds, so one that has been made can seem unstable, most of all where that element is among its competing phases. In our tests, the formation energies of CoSb, Co₂P, Zr₂Co, HfCo₂, FeGe, FeSi and Cr₃Si lay about 0.1 to 0.2 eV per atom above measured ones, but those of Pt's alloys with Cr or Fe (CrPt₃, FePt, FePt₃ and Fe₃Pt) lay about as far below.", "r²SCAN can give a metal moments that are too large, or that the real one lacks, and can choose the wrong order."], "caution": "Some of these results are doubtful; see the notes after them.", "structure": {"cell": {"a": 3.878, "c": 7.775}, "sites": [["Co", "1a", 0, 0, 0], ["Pt", "1c", 0.5, 0.5, 0], ["Pt", "1d", 0.5, 0.5, 0.5], ["Pt", "4i", 0, 0.5, 0.2468], ["Zn", "1b", 0, 0, 0.5]], "relaxed_in": "r²SCAN", "before_relaxation": {"source": "a calculated one from the Alexandria database", "space_group": "P4/mmm", "cell": {"a": 3.912, "c": 7.82}, "sites": [["Co", "1a", 0, 0, 0], ["Pt", "1c", 0.5, 0.5, 0], ["Pt", "1d", 0.5, 0.5, 0.5], ["Pt", "4i", 0, 0.5, 0.2456], ["Zn", "1b", 0, 0, 0.5]]}}, "values": {"formation_energy_eV_per_atom": -0.255, "energy_above_hull_meV_per_atom": 0, "cohesive_energy_eV_per_atom": 5.29, "band_gap_eV": 0.0, "states_at_fermi_level_per_eV_per_atom": 0.76, "unenhanced_sommerfeld_coefficient_mJ_per_K2_per_mol_of_atoms": 1.79, "density_g_per_cm3": 18.39, "volume_Å3_per_atom": 14.61, "magnetic_order": "ferromagnetic", "kind_of_order_is_decided_in_this_method": false, "net_moment_μB_per_formula_unit": 3.04, "formation_energy_with_spin_orbit_eV_per_atom": -0.236, "band_gap_with_spin_orbit_eV": 0.0, "states_at_fermi_level_with_spin_orbit_per_eV_per_atom": 0.78, "dimensions_of_bonding": 3, "is_polar": false, "nearest_neighbours_Å": {"Co–Pt": 2.73, "Pt–Pt": 2.73, "Pt–Zn": 2.74}, "neighbours": {"Co": "12 Pt (8 at 2.73 and 4 at 2.74 Å) [cuboctahedron]", "Pt1": "8 Pt at 2.73 Å and 4 Co at 2.74 Å [cuboctahedron]", "Pt2": "4 Zn at 2.74 Å and 8 Pt at 2.76 Å [cuboctahedron]", "Pt3": "2 Co at 2.73 Å, 8 Pt (2 at 2.73, 4 at 2.74 and 2 at 2.76 Å) and 2 Zn at 2.76 Å [cuboctahedron]", "Zn": "12 Pt (4 at 2.74 and 8 at 2.76 Å) [cuboctahedron]"}, "shortest_distances_of_other_pairs_Å": {"Co–Co": 3.88, "Zn–Zn": 3.88, "Co–Zn": 3.89}, "lowest_mixture_of_other_formulas": [{"formula": "CoPt9Zn2", "space_group": "P4/mmm", "share_of_atoms": 0.75, "formation_energy_eV_per_atom": -0.294, "structure_is_from": "Alexandria"}, {"formula": "Co2Pt7", "space_group": "Fmmm", "share_of_atoms": 0.188, "formation_energy_eV_per_atom": -0.123, "structure_is_by_analogy": true}, {"formula": "CoPt2", "space_group": "I4/mmm", "share_of_atoms": 0.062, "formation_energy_eV_per_atom": -0.152, "structure_is_from": "Alexandria"}], "energy_above_that_mixture_meV_per_atom": -2}, "notes_on_the_results": {"notes": ["The relaxed crystal is itself among the listed phases, one from Alexandria.", "The magnetic order is undecided, since the lowest states are too close to rank with confidence."]}, "run_times": {"relaxation_and_ground_state": ["The learned potential PET-OMat, first guess at the structure, which DFT may not use (8 atoms): 10 s on 4 vCPUs (AMD EPYC).", "Our DFT code, r²SCAN single point, 11 runs: from 10 s (8 atoms, 384 k-points, light settings) to 40 s (8 atoms, 810 k-points, spin-polarised) on 4 vCPUs (AMD EPYC), summing to 4.1 min.", "Our DFT code, r²SCAN single point, 4 runs (spin-polarised): from 16 s (16 atoms, 192 k-points, light settings) to 25 s (32 atoms, 100 k-points, light settings) on 16 vCPUs (AMD EPYC), summing to 79 s.", "Our DFT code, r²SCAN relaxation (8 atoms, 300 k-points, spin-polarised, 4 steps): 11 s on 16 vCPUs (AMD EPYC).", "Our DFT code, r²SCAN single point with band energies (8 atoms, 784 k-points, bands at 175 k-points, spin-polarised): 23 s on 16 vCPUs (AMD EPYC).", "Our DFT code, r²SCAN single point with density of states (8 atoms, 216 k-points, 1,728-point k-mesh for the density of states, spin-polarised): 16 s on 16 vCPUs (AMD EPYC).", "Our DFT code, r²SCAN+SOC single point with density of states (8 atoms, 216 k-points, 1,728-point k-mesh for the density of states): 32 s on 16 vCPUs (AMD EPYC).", "Together these used 60 vCPU-minutes."]}}